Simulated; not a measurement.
{"formula": "AgZn5Al4", "space_group": "C2/m", "property": "plasma frequency and Fermi velocity", "method": {"name": "r²SCAN", "program": "The DFT code and BoltzTraP2 26.3.1", "known_error": "In our tests on 28 metals, its plasma frequencies missed the measured ones by 13% in the median and were mostly too high, most of all in the magnets Fe and FeSn, at 1.7 and 2.6 times the measured."}, "notes": ["BoltzTraP2 interpolated the bands from 8141 irreducible k-points. The sums over the Fermi surface are at 300 K, without spin–orbit coupling. The plasma frequency is Drude's, unscreened. All electrons are taken to have one mean free path λ, which isn't calculated. Correlations that make electrons heavier are left out."], "caution": "Some of these results are doubtful; see the notes after them.", "values": {"plasma_frequency_eV": 8.7, "rms_fermi_velocity_1e5_m_per_s": 12.4, "resistivity_times_mean_free_path_1e-16_ohm_m2": 8.55, "lowest_plasma_frequency_eV": 8.04, "highest_plasma_frequency_eV": 9.17, "resistivity_times_mean_free_path_along_best_axis_1e-16_ohm_m2": 7.88, "resistivity_times_mean_free_path_along_worst_axis_1e-16_ohm_m2": 10.0}, "structure": {"cell": {"a": 14.505, "b": 2.865, "c": 7.858, "beta": 109.44}, "sites": [["Ag", "2a", 0, 0, 0], ["Zn", "2c", 0, 0, 0.5], ["Zn", "4i", 0.2002, 0, 0.6011], ["Zn", "4i", 0.3998, 0, 0.2062], ["Al", "4i", 0.2016, 0, 0.1002], ["Al", "4i", 0.399, 0, 0.6938]], "relaxed_in": "r²SCAN", "starting_structure": "a calculated one from the Alexandria database"}, "ground_state": {"method": "r²SCAN", "program": "dft", "energy_above_hull_meV_per_atom": 46, "magnetic_order": "none"}, "notes_on_the_results": {"notes": ["The plasma frequency is 9.17 eV at 16° from [10−1], 8.85 along b and 8.04 at 19° from [101], with a root mean square of 8.70. On their own k-mesh, these sums have 0.29 states per eV and atom at the Fermi level.", "The resistivity times λ is 7.88 × 10⁻¹⁶ Ω m² at 22° from c, 8.06 along b and 10.0 at 9° from [101], with a harmonic mean of 8.55.", "These figures aren't quite converged: between the two densest k-meshes that were used, the lowest, the middle and the highest plasma frequency differ by 0.19, 0.45 and 0.28 eV, and their root mean square by 4%."]}, "run_times": {"this_property": ["r²SCAN single point with band energies, 17 runs (10 atoms, 300 k-points): from 8 s (bands at 138 k-points) to 30 s (bands at 1,006 k-points) on 16 vCPUs (AMD EPYC), summing to 5.3 min.", "BoltzTraP2, band interpolation and Boltzmann transport, 4 runs (10 atoms, 7 bands): from 10 s (138 irreducible k-points) to 60 s (2,770 irreducible k-points) on 4 vCPUs (AMD EPYC), summing to 1.7 min.", "BoltzTraP2, band interpolation and Boltzmann transport (10 atoms, 7 bands, 8,141 irreducible k-points): 3.1 min on 32 vCPUs (AMD EPYC).", "Together these used 3.2 vCPU-hours."]}}